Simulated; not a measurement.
{"material": "amorphous SiO₂/largely crystalline HfO₂ with an oxide layer of 75% Ca and 25% Ra", "family": "dipole layers between amorphous silica and largely crystalline hafnia", "design": {"dopant": "Ca", "codopant": "Ra", "share": 25}, "added_cations_1e14_per_cm2": {"Ca": 5.44, "Ra": 1.81}, "method": "Learned potentials made this structure. NEP89 quenched the two films, and PET-MAD relaxed them, and then, with every mass set to 25 u, melted the middle of the stack at 5000 K, held it at 3200 K for 4.5 ps, cooled it to 1400 K in 9 ps and then to 100 K, and relaxed it. r²SCAN at 500 eV (PAW, Γ point, dipole correction) then relaxed it for up to 12 steps, towards 0.12 eV/Å. Atoms tagged 0 stayed where the potentials put them, and those tagged 2 moved as one body. The undoped stacks' and crystalline oxides' values were calculated beforehand in the DFT code, with the same PAW files. A threshold shift is the vacuum step of a blank, which is the same stack with a layer of HfO₂, less this stack's.", "check_against_measurements": "This method missed its check: for six elements, differences between mean shifts were 0.32 V off, where 0.25 was allowed and predicting no change gives 0.44. That supports a large change's direction, and not its size. The other quantities are unchecked. No measured shift was compared for Ca. No measured shift was compared for Ra.", "limits": "There is no silicon channel, gate metal or fixed charge, and the layer was put at the interface by hand. The potentials have no explicit long-range electrostatics. PET-MAD's energies favour large dipoles more than r²SCAN's do, so it probably exaggerates differences between layers. The slab's free faces can set its gap. The melt's height is fixed by an assumed volume for each oxide, which the added thickness mostly repeats.", "note": "This is one small glass. Its step scatters from glass to glass by 0.6 to 1.2 V, depending on the layer, so only the mean of many is a prediction. A state's shares are as the DFT code divides it among the atoms, and another division would give other shares.", "zero_of_the_shifts": "The blank only adds HfO₂ to HfO₂, which should shift nothing, yet its vacuum step lies 0.26 ± 0.05 V from that of the stack with no layer, for an unknown cause. So the zero of these shifts is unsure by about that much, and those from the blank were mostly more negative than the measured ones.", "threshold_shift_of_all_cells_V": {"mean": -1.107, "standard_error": 0.083, "cells": 127, "mean_from_the_stack_with_no_layer": -0.846}, "r2SCAN": {"vacuum_step_hafnia_less_silica_eV": -0.15, "slab_gap_eV": 3.866, "highest_filled_state_shares": {"Si": 0.0, "O": 0.95, "Hf": 0.04, "Ca": 0.01, "Ra": 0.0}, "lowest_empty_state_shares": {"Si": 0.1, "O": 0.62, "Hf": 0.06, "Ca": 0.17, "Ra": 0.05}, "threshold_shift_V": -1.477, "largest_force_left_eV_per_angstrom": 0.098, "dopants": {"Ca": {"effective_coordination_number": 4.38, "oxygen_bond_angstrom": 2.312, "share_of_its_oxygens_on_Si": 0.54, "share_of_its_oxygens_on_Hf": 0.62}, "Ra": {"effective_coordination_number": 6.07, "oxygen_bond_angstrom": 2.774, "share_of_its_oxygens_on_Si": 0.21, "share_of_its_oxygens_on_Hf": 0.86}}, "Si_O_Si_bridges": 41, "oxygens_on_one_Si": 14, "O_O_bonds": 0}, "structure_from_the_learned_potentials": {"cell_angstrom": [10.5, 10.5, 29.0], "elements": "Si Si O O Si O O Si O Si Si Si O O O O Si Si O O O O Si O O O O O Si O Si O O O O O Si O Si O Si O O O O O O O O O Si O Si Si Si Si O Si O O O O O Si Si O O O O O O Si O O O O O O Hf O O O O O Hf O O Hf O Hf O O Hf O O O Hf Hf O Hf Hf O O Hf O O O O Hf Hf O Hf Hf Hf O O O O Hf O O O O O O O Hf O Hf Hf O O Hf O O O O Hf Hf Hf O Hf O O Ca Ra O O Ca O O Ca Ra Ca O Ca O O O Ca", "tags": "1001111011100101110100101010010110101001110001111110100011100001001110101122122121122222211111211212222112122221212111122211111121222121212111221111111111111111", "positions_angstrom": [[10.496, 1.15, 12.741], [10.06, 7.42, 6.275], [2.42, 7.739, 7.414], [3.764, 8.102, 9.739], [2.736, 1.725, 11.983], [0.262, 3.312, 9.316], [6.515, 5.256, 10.323], [6.4, 3.985, 6.822], [6.355, 0.603, 10.875], [6.544, 10.154, 14.957], [1.304, 2.883, 17.296], [7.18, 6.887, 5.969], [9.618, 8.591, 7.327], [4.354, 1.358, 12.388], [2.889, 2.609, 8.338], [0.979, 9.572, 10.014], [9.58, 2.58, 10.209], [7.812, 4.788, 9.491], [6.654, 5.325, 5.879], [0.146, 5.85, 11.853], [2.307, 5.9, 5.618], [6.117, 7.909, 5.239], [6.606, 6.107, 11.759], [0.992, 3.598, 6.812], [4.033, 4.32, 9.969], [8.722, 7.001, 5.41], [9.655, 8.053, 10.822], [6.251, 1.048, 8.386], [8.091, 9.01, 7.692], [5.93, 5.215, 12.865], [3.432, 8.661, 8.264], [2.42, 1.14, 10.484], [2.794, 3.294, 12.16], [0.709, 1.144, 8.259], [8.376, 3.62, 10.465], [4.889, 4.062, 7.391], [9.401, 6.491, 11.033], [2.571, 5.163, 8.092], [4.986, 8.916, 5.864], [3.548, 6.948, 12.093], [1.719, 0.279, 9.272], [1.659, 0.984, 12.99], [0.806, 8.001, 5.371], [0.138, 6.085, 7.036], [6.625, 2.439, 6.241], [6.495, 10.483, 13.338], [9.76, 1.44, 14.085], [8.178, 6.342, 12.093], [8.708, 1.318, 9.644], [8.981, 5.914, 9.57], [4.422, 7.916, 11.202], [2.778, 10.134, 8.257], [0.262, 9.077, 11.371], [1.266, 2.675, 8.147], [3.678, 4.028, 8.458], [6.469, 0.862, 6.761], [5.991, 7.542, 11.284], [5.45, 0.15, 12.141], [9.957, 10.296, 12.046], [7.447, 4.266, 8.021], [7.717, 10.283, 6.705], [4.834, 8.659, 7.47], [3.55, 8.438, 5.177], [7.289, 0.516, 9.542], [1.484, 5.181, 6.867], [7.299, 7.582, 7.455], [7.361, 8.75, 15.272], [7.734, 9.499, 9.193], [0.28, 2.178, 16.35], [5.354, 0.035, 5.836], [4.426, 9.391, 11.978], [2.321, 7.546, 5.799], [5.971, 1.896, 17.944], [1.19, 8.376, 12.489], [3.602, 4.35, 23.772], [6.048, 7.844, 23.82], [9.567, 5.286, 19.229], [6.367, 6.092, 22.008], [7.484, 0.845, 22.287], [9.401, 1.138, 19.085], [3.647, 6.089, 21.811], [4.344, 4.135, 15.547], [2.332, 7.494, 19.837], [8.901, 9.592, 21.811], [7.485, 4.344, 22.294], [8.855, 7.845, 23.768], [3.601, 0.845, 23.763], [2.236, 7.842, 22.289], [6.043, 0.84, 23.812], [3.94, 5.801, 19.759], [1.829, 0.655, 20.154], [7.194, 0.968, 15.701], [2.517, 8.026, 17.833], [0.631, 7.214, 17.641], [8.849, 0.847, 23.764], [4.17, 9.174, 18.605], [3.043, 5.444, 15.902], [10.149, 6.092, 23.396], [0.196, 8.485, 14.977], [2.236, 4.344, 22.294], [4.901, 9.59, 23.391], [6.366, 2.595, 22.005], [1.121, 9.593, 22.009], [0.323, 6.886, 13.749], [8.315, 2.971, 17.755], [6.046, 4.34, 23.823], [4.631, 4.02, 19.463], [8.895, 2.598, 21.811], [4.898, 6.091, 23.399], [2.233, 0.844, 22.292], [3.646, 2.6, 21.813], [0.996, 5.417, 18.729], [7.488, 7.842, 22.293], [5.757, 2.525, 19.796], [1.117, 6.092, 22.002], [0.646, 3.274, 18.748], [7.386, 4.125, 20.118], [6.781, 9.673, 18.143], [9.066, 7.964, 16.159], [8.853, 4.35, 23.769], [3.649, 9.59, 21.807], [1.116, 2.593, 22.002], [7.986, 6.903, 17.517], [7.444, 7.999, 20.217], [4.998, 9.986, 15.42], [2.17, 4.74, 20.179], [9.237, 3.077, 19.478], [4.622, 0.837, 19.965], [10.148, 9.592, 23.398], [7.864, 0.858, 17.733], [0.798, 7.84, 23.819], [0.792, 0.844, 23.821], [4.898, 2.593, 23.398], [1.836, 9.872, 17.493], [0.796, 4.34, 23.819], [9.363, 6.263, 14.933], [3.605, 7.843, 23.762], [3.027, 0.524, 18.736], [10.147, 2.593, 23.396], [7.603, 6.203, 19.333], [3.582, 7.479, 16.069], [5.842, 9.67, 19.841], [6.372, 9.591, 22.0], [8.895, 6.095, 21.811], [3.222, 8.332, 13.918], [10.195, 9.273, 19.587], [1.998, 6.088, 14.276], [2.75, 2.113, 17.442], [2.308, 5.241, 11.239], [10.309, 2.311, 11.617], [3.038, 5.922, 17.941], [5.123, 3.566, 11.698], [8.743, 3.63, 15.193], [0.395, 0.13, 15.696], [7.13, 0.808, 20.178], [4.804, 2.041, 16.092], [5.636, 6.576, 18.941], [9.221, 9.826, 17.003], [1.432, 4.457, 16.771], [5.732, 8.056, 16.948]]}, "structure_after_r2SCAN": {"cell_angstrom": [10.5, 10.5, 29.0], "elements": "Si Si O O Si O O Si O Si Si Si O O O O Si Si O O O O Si O O O O O Si O Si O O O O O Si O Si O Si O O O O O O O O O Si O Si Si Si Si O Si O O O O O Si Si O O O O O O Si O O O O O O Hf O O O O O Hf O O Hf O Hf O O Hf O O O Hf Hf O Hf Hf O O Hf O O O O Hf Hf O Hf Hf Hf O O O O Hf O O O O O O O Hf O Hf Hf O O Hf O O O O Hf Hf Hf O Hf O O Ca Ra O O Ca O O Ca Ra Ca O Ca O O O Ca", "tags": "1001111011100101110100101010010110101001110001111110100011100001001110101122122121122222211111211212222112122221212111122211111121222121212111221111111111111111", "positions_angstrom": [[10.395, 1.196, 12.692], [10.06, 7.42, 6.275], [2.42, 7.739, 7.414], [3.722, 7.944, 9.676], [2.643, 1.768, 11.96], [0.235, 3.329, 9.282], [6.489, 5.369, 10.323], [6.4, 3.985, 6.822], [6.325, 0.593, 10.892], [5.862, 9.887, 14.892], [0.319, 2.684, 17.346], [7.18, 6.887, 5.969], [9.618, 8.591, 7.327], [4.257, 1.386, 12.324], [2.889, 2.609, 8.338], [1.127, 9.558, 10.12], [9.54, 2.653, 10.202], [7.75, 4.848, 9.476], [6.654, 5.325, 5.879], [0.005, 5.889, 11.655], [2.307, 5.9, 5.618], [6.117, 7.909, 5.239], [6.587, 6.166, 11.79], [0.992, 3.598, 6.812], [4.011, 4.334, 9.97], [8.722, 7.001, 5.41], [9.642, 8.161, 10.568], [6.251, 1.048, 8.386], [8.091, 9.01, 7.692], [6.06, 5.16, 12.881], [3.432, 8.661, 8.264], [2.356, 1.252, 10.438], [2.71, 3.335, 12.166], [0.709, 1.144, 8.259], [8.367, 3.727, 10.463], [4.889, 4.062, 7.391], [9.349, 6.622, 10.835], [2.571, 5.163, 8.092], [4.986, 8.916, 5.864], [3.323, 6.978, 12.114], [1.722, 0.285, 9.286], [1.552, 1.016, 12.927], [0.806, 8.001, 5.371], [0.138, 6.085, 7.036], [6.625, 2.439, 6.241], [6.167, 10.244, 13.307], [9.597, 1.437, 14.007], [8.166, 6.6, 12.006], [8.646, 1.398, 9.646], [8.864, 6.014, 9.423], [4.242, 7.906, 11.212], [2.778, 10.134, 8.257], [0.17, 9.119, 11.355], [1.266, 2.675, 8.147], [3.678, 4.028, 8.458], [6.469, 0.862, 6.761], [5.804, 7.54, 11.435], [5.271, 0.111, 12.047], [9.854, 10.405, 11.872], [7.447, 4.266, 8.021], [7.717, 10.283, 6.705], [4.834, 8.659, 7.47], [3.55, 8.438, 5.177], [7.266, 0.53, 9.567], [1.484, 5.181, 6.867], [7.299, 7.582, 7.455], [6.599, 8.483, 15.303], [7.726, 9.523, 9.182], [-0.772, 1.88, 16.563], [5.354, 0.035, 5.836], [4.18, 9.47, 11.698], [2.321, 7.546, 5.799], [5.056, 1.723, 17.909], [0.812, 8.364, 12.609], [2.522, 4.174, 23.778], [4.968, 7.668, 23.826], [8.585, 5.136, 19.258], [5.287, 5.916, 22.014], [6.404, 0.668, 22.293], [8.4, 0.985, 19.135], [2.567, 5.913, 21.817], [3.44, 3.973, 15.552], [1.219, 7.272, 19.785], [7.821, 9.416, 21.817], [6.405, 4.167, 22.3], [7.775, 7.668, 23.774], [2.521, 0.669, 23.769], [1.156, 7.665, 22.295], [4.963, 0.663, 23.818], [2.946, 5.566, 19.775], [0.808, 0.482, 20.147], [6.382, 0.746, 15.667], [1.619, 7.845, 17.83], [-0.374, 7.055, 17.532], [7.769, 0.67, 23.77], [3.203, 8.947, 18.655], [2.113, 5.245, 15.922], [9.069, 5.916, 23.402], [-0.671, 8.36, 14.887], [1.156, 4.167, 22.3], [3.821, 9.414, 23.397], [5.286, 2.418, 22.011], [0.041, 9.416, 22.015], [-0.44, 6.803, 13.696], [7.362, 2.824, 17.754], [4.966, 4.163, 23.829], [3.576, 3.778, 19.522], [7.815, 2.421, 21.817], [3.818, 5.914, 23.405], [1.153, 0.668, 22.298], [2.566, 2.424, 21.819], [-0.001, 5.28, 18.744], [6.408, 7.666, 22.299], [4.809, 2.341, 19.756], [0.037, 5.915, 22.008], [-0.328, 3.15, 18.777], [6.365, 3.948, 20.109], [5.808, 9.555, 18.098], [8.359, 7.685, 16.246], [7.773, 4.174, 23.775], [2.569, 9.414, 21.813], [0.036, 2.416, 22.008], [7.067, 6.742, 17.548], [6.336, 7.818, 20.207], [4.26, 9.702, 15.101], [1.151, 4.576, 20.194], [8.25, 2.918, 19.481], [3.636, 0.673, 19.932], [9.068, 9.415, 23.404], [6.993, 0.677, 17.695], [-0.282, 7.664, 23.825], [-0.288, 0.668, 23.827], [3.818, 2.416, 23.404], [0.925, 9.67, 17.479], [-0.284, 4.164, 23.825], [8.71, 6.052, 14.921], [2.525, 7.667, 23.768], [2.034, 0.344, 18.766], [9.067, 2.417, 23.402], [6.616, 6.016, 19.342], [2.752, 7.266, 16.134], [4.898, 9.513, 19.812], [5.292, 9.415, 22.006], [7.815, 5.918, 21.817], [2.701, 8.202, 13.984], [9.255, 9.104, 19.605], [1.225, 5.97, 14.263], [1.777, 1.925, 17.461], [2.124, 5.252, 11.248], [10.26, 2.408, 11.61], [2.029, 5.712, 17.959], [4.995, 3.617, 11.752], [8.059, 3.417, 15.188], [-0.463, -0.073, 15.726], [6.116, 0.643, 20.203], [3.93, 1.884, 16.074], [4.661, 6.251, 18.879], [8.355, 9.6, 17.024], [0.466, 4.212, 16.707], [4.957, 7.786, 16.935]]}, "run_times": ["melt and quench of 2 cells with the learned potential PET-MAD, 64 runs (160 atoms): 3,443 to 6,582 s each on 4 vCPUs (AMD EPYC, Intel Xeon).", "r²SCAN relaxation, 127 runs (160 atoms): 231 to 2,718 s each on 16 vCPUs (AMD EPYC, Intel Xeon).", "HSE06 single point, 4 runs (160 atoms): 812 to 946 s each on 16 vCPUs (Intel Xeon)."]}